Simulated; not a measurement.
{"title": "Co-reactant's ligand exchange, on hydroxylated monoclinic ZrO₂(-111), with 4.5 bridging OH per nm²: first AlEt₃ monomer binds at O–H and loses Et as C₂H₆; and in this step H₂O replaces the grafted group's Et with OH, releasing C₂H₆", "sort": "co-reactant's ligand exchange", "process": "Steps of this sort occur in a co-reactant's half-cycle of atomic layer deposition. These molecules and this surface are one of many combinations that were calculated for comparison, and need not be a working process.", "equation": "O–AlEt₂* + H₂O → O–AlEt(OH)* + C₂H₆", "notation": "A star marks what is bound to the surface. The atoms before a grafted atom count the surface's hydrogens that its ligands have taken, and it may be bonded to more. Et is ethyl.", "surface": "hydroxylated monoclinic ZrO₂(-111), with 4.5 bridging OH per nm², carrying the product of O–H* + AlEt₃ → O–AlEt₂* + C₂H₆. Its Al atom is bonded to two O of the face's own", "molecules": ["AlEt₃, triethylaluminium", "H₂O, water", "C₂H₆, ethane"], "series": [{"series": "on several surfaces: first AlEt₃ monomer binds at X–H and loses Et as C₂H₆; and in this step H₂O replaces the grafted group's Et with OH, releasing C₂H₆", "what_changes": "the surface", "here": "hydroxylated monoclinic ZrO₂(-111), with 4.5 bridging OH per nm²"}, {"series": "on hydroxylated monoclinic ZrO₂(-111), with 4.5 bridging OH per nm²: first AlL₃ binds at O–H and loses L as HL; and in this step H₂O replaces the grafted group's L with OH, releasing HL", "what_changes": "the ligand L", "here": "Et"}], "method": {"slab": "The slab was cut from the bulk crystal, with 3 trilayers, of which the lowest is held. Water was split on it, at places that were sought with the learned potential PET-MAD and ranked in r²SCAN+rVV10. Its back has the same ending, which is held too. The cell has r²SCAN+rVV10's own lattice constants. Every OH bridges two Zr, whereas half of those on the like face of HfO₂ are terminal, so the two differ in their sites as well as their cation. For this record DFT relaxed all but the 45 held atoms of the slab's 140 (AlZr₃₆C₄H₂₁O₇₈), in a periodic cell of 11.97 by 12.18 Å at 114° (1.33 nm²) that is 27.5 Å high. Any DFT that went into making the slab beforehand, as for its lattice constants, was done in our DFT code, another plane-wave PAW code.", "dft": "Plane-wave PAW DFT in VASP 6.6.1, with a cutoff of 500 eV, the Γ point alone, Gaussian smearing of 0.01 eV and a dipole correction. Each gas is one molecule in a box, at the same cutoff. The PAW datasets are VASP's Al, C_GW_new, H_GW, O_GW_new and Zr_sv_GW, whose projectors are applied in real space on slabs. Structures were converged on r²SCAN+rVV10's own forces, to 0.03 eV/Å unless a doubt says otherwise, by our optimiser, in which a learned potential only chooses the next point. Each energy is then a single point from a fresh start, with its total moment held at a whole number. Where a closed shell on a slab had orbitals that polarise easily, or a narrow gap, a start with opposed moments was tried too, and a triplet if that won, if the gap was narrow or, in r²SCAN+rVV10, if one atom had filled and empty levels close together. A molecule with a small gap was tried at other total moments. Other methods began from r²SCAN+rVV10's moments, and on a slab kept an open shell's total. The lowest state is given, and that search can miss a lower one. The values in HSE06-D3(BJ), rev-vdW-DF2 and RPBE are such single points on r²SCAN+rVV10's structures, and not those methods' own minima or saddles. RPBE has no dispersion term, so can put a state that dispersion binds, as it does a large adsorbed molecule, far too high. Short launches in RPBE start each run, seed its spins, and print the charges of r²SCAN+rVV10's orbitals, which they then hold still. Their energies and forces, of which VASP can warn, aren't used.", "search": "Paths were searched with the potential PET-MAD (PET-MAD-S 1.6, learned from r²SCAN without spin), with D3(BJ) added. From 4 choices of reacting atoms it relaxed 191 poses with the bonds half made, tried to climb from 32 of them to saddles, and drove the bonds from 20 other starts, and found 28 paths, repeats included. The choices were of these sorts: at the grafted Al, with the molecule's hydrogen going straight to the Et; at the grafted Al, with the molecule's proton passed on by an OH bonded to two Zr. A second learned potential made 163 further searches for saddles and relaxed 200 poses of the adsorbed gas. The path that is given began as the second potential's proposal. 6 of the lowest paths were then tried in DFT. The record gives one that runs downhill from the gas if there is one, and otherwise the lowest, preferring those without side reactions. Each saddle has a negative curvature in DFT, and was followed down on both sides. A lower path, or another reaction altogether, may exist. Any barrier between the gas and the path's start wasn't searched for in DFT.", "zero_point_terms": "They are harmonic, from the vibrations of 16 atoms at and around the reacting bonds, with all the others held. Each is for r²SCAN+rVV10's own states, and needn't suit a method whose value is between others. DFT's are from central differences of 0.03 Å, which soften the turning of an X–H, so that a free H₂'s or HF's reads up to about 200i cm⁻¹. "}, "known_errors": ["This sort of step missed our check against measurements. Against 4 measured apparent activation energies, of silanes with silica's OH and of water with Al–CH₃, with zero-point terms added, r²SCAN+rVV10 was off by 0.27 eV on average (31% of their mean size), and too low in 2. On the same structures the error was 0.26 eV (30%) in HSE06-D3(BJ), 0.28 eV (33%) in rev-vdW-DF2, 0.48 eV (56%) in RPBE. Of 5 differences over 0.3 eV between those cases, r²SCAN+rVV10 had the right sign in 3, and was off by 0.45 eV (55%) on average. One reference was measured in supercritical CO₂, and one is our slope through two measured rates. No barrier of a metal precursor, or on a nitride, was checked. As a rough test of energies, one molecule's ligand exchanges in r²SCAN+rVV10 released this share of a whole cycle's measured heat, which includes the film's condensation: 72% for Al₂O₃. These checks, and any counts of repeated searches, are from calculations in our DFT code, another code. On our DFT code's structures for 81 cases, VASP's barriers and energies differed from that code's by a mean 0.016 eV in r²SCAN+rVV10 (1.4% of their mean size), by 0.009 eV or less in HSE06-D3(BJ) and RPBE (under 1%), and by 0.031 eV in rev-vdW-DF2 (3%). In the 38 quickest of 64 cases that were repeated whole, r²SCAN+rVV10's values differed by a median 0.013 eV (1%). But three of those searches ended with another path or site, and had values up to fourfold, or 1.5 eV, apart.", "In 97 random steps of this kind, searched with one potential, a second search with twice the tries found a path more than 0.1 eV lower, or one with no barrier, in 16, where barriers averaged 0.9 eV. Three slower ones hadn't ended, and neither search can find a mechanism that wasn't among its routes.", "In our DFT code, a finer k-mesh moved barriers and reaction energies by under 0.01 eV on average (under 1%), and by 0.17 eV at most.", "Energies are electronic ones, extrapolated to no smearing, with no zero-point, thermal or entropy terms and no spin–orbit coupling. They hold for this slab and coverage, and the slab's size wasn't varied for this case."], "doubts": ["Some of these results are doubtful; see the notes after them."], "reacting_bonds": {"site_and_mechanism": "at the grafted Al, with the molecule's hydrogen going straight to the Et", "bonds_to_form": ["H142–C135", "Al126–O141"], "bonds_to_break": ["O141–H142", "Al126–C135"]}, "outcome": "One saddle was found on the path.", "values": [{"quantity": "barrier"}, {"quantity": "saddle's energy from the gas"}, {"quantity": "reverse barrier, with further reactions"}, {"quantity": "adsorption energy", "definition": "The energy of the adsorbed complex less that of the reactants apart. It's negative where the gas binds, before it reacts. Only places near the reacting sites were searched.", "eV": {"r²SCAN+rVV10": -1.4, "HSE06-D3(BJ)": -1.31, "rev-vdW-DF2": -1.27, "RPBE": -0.62}, "agreement": "The slab's 3 methods with dispersion agree on the sign, and span 0.13 eV, or 9% of r²SCAN+rVV10's value. RPBE, without dispersion, has the same sign as r²SCAN+rVV10.", "zero_point_term_to_add_eV": {"r²SCAN+rVV10": 0.08}}, {"quantity": "reaction energy, with further reactions", "definition": "The energy of the products apart less that of the reactants apart. It's negative where the step releases energy. The surface after was relaxed from this path's end, and may not be in its lowest form. It isn't that of the equation as written, since other bonds have changed too (in the surface after the step, Zr105–C128 parted).", "eV": {"r²SCAN+rVV10": -2.07, "HSE06-D3(BJ)": -1.91, "rev-vdW-DF2": -1.99, "RPBE": -2.2}, "agreement": "The slab's 3 methods with dispersion agree on the sign, and span 0.16 eV, or 8% of r²SCAN+rVV10's value. RPBE, without dispersion, has the same sign as r²SCAN+rVV10.", "zero_point_term_to_add_eV": {"r²SCAN+rVV10": 0.09}}, {"quantity": "reaction energy to the lowest product found", "definition": "The same equation's energy, to the lowest product of a separate search over sites and conformers, which a learned potential proposed and DFT relaxed. No path to that product was calculated. This case's series take this value. Its route or site, before it relaxed: at the grafted Al, with the molecule's hydrogen going straight to the Et. In it Zr105 is bonded to O84, O110, O112, O85, O141, O115 and O108; Al126 is bonded to O118, O141, O108 and C135; O141 is bonded to H143, Al126 and Zr105.", "eV": {"r²SCAN+rVV10": -2.34, "HSE06-D3(BJ)": -2.19, "rev-vdW-DF2": -2.22, "RPBE": -2.34}, "agreement": "The slab's 3 methods with dispersion agree on the sign, and span 0.15 eV, or 6% of r²SCAN+rVV10's value. RPBE, without dispersion, has the same sign as r²SCAN+rVV10."}, {"quantity": "reaction energy before anything leaves, with further reactions", "definition": "The energy of the path's end less that of the reactants apart. It isn't that of the equation as written, since other bonds have changed too (in the path's end, Zr105–C128 parted).", "eV": {"r²SCAN+rVV10": -2.37, "HSE06-D3(BJ)": -2.27, "rev-vdW-DF2": -2.25, "RPBE": -1.97}, "agreement": "The slab's 3 methods with dispersion agree on the sign, and span 0.12 eV, or 5% of r²SCAN+rVV10's value. RPBE, without dispersion, has the same sign as r²SCAN+rVV10.", "zero_point_term_to_add_eV": {"r²SCAN+rVV10": 0.11}}, {"quantity": "desorption energy of what leaves, with further reactions", "definition": "The energy of the products apart less that of the path's end. It includes the surface's relaxation afterwards, and no barrier to it was searched for. It isn't that of the equation as written, since other bonds have changed too (in the surface after the step, Zr105–C128 parted; in the path's end, Zr105–C128 parted).", "eV": {"r²SCAN+rVV10": 0.3, "HSE06-D3(BJ)": 0.36, "rev-vdW-DF2": 0.26, "RPBE": -0.23}, "agreement": "The slab's 3 methods with dispersion agree on the sign, and span 0.10 eV, or 33% of r²SCAN+rVV10's value. RPBE, without dispersion, has the opposite sign to r²SCAN+rVV10.", "zero_point_term_to_add_eV": {"r²SCAN+rVV10": -0.02}}], "notes": ["HSE06-D3(BJ)'s exact exchange is on VASP's coarser grid (PRECFOCK = Fast). "], "states": {"about": "All of these are r²SCAN+rVV10's, unless a key names another method. An atom's number is its place in the cell, and a bonded neighbour is any atom within about 1.3 times the sum of the covalent radii, which at a saddle can be a mere contact. Energies count from the surface before the step, with any arriving gas far away. An imaginary wavenumber is from DFT's curvature along a direction that the optimiser's model gave, so its size is roughly a lower limit. Stiff vibrations are the harmonic ones above 1300 cm⁻¹, of the atoms around the reacting bonds alone. A slab's gap and edges are those of the whole thin slab at its k-points, surface states and underside included, so they aren't the material's own. Where a molecule has no bound empty level, its LUMO is a state of its box. The dipole is the whole cell's, and is positive where its positive end is on top. Bader's charges are from VASP's smooth valence density, in basins that critic2 found, and in tests lay up to 0.23 e from those of our DFT code (about 6% of Si's, and 10% of H's). ", "in_order": [{"state": "the surface before the step", "is": "a minimum", "lengths_Å": {"Al126–C135": 1.97}, "bonded_neighbours_Å": {"Al126": "O118 1.75, O108 1.82, C135 1.97, C128 2.04", "C135": "H139 1.10, H140 1.10, C134 1.53, Al126 1.97"}, "bader_charges_e": {"Al126": 2.37, "C135": -0.65}, "gap_eV": {"r²SCAN+rVV10": 3.64, "HSE06-D3(BJ)": 4.61}, "band_edges_from_the_vacuum_eV": {"r²SCAN+rVV10": {"highest_filled": -6.01, "lowest_empty": -2.36}, "HSE06-D3(BJ)": {"highest_filled": -6.59, "lowest_empty": -1.98}}, "dipole_e_Å": -0.17}, {"state": "the arriving gas", "is": "a molecule of H₂O", "lengths_Å": {"O141–H142": 0.96}, "stiff_vibrations_per_cm": [1629, 3778, 3882], "bonded_neighbours_Å": {"O141": "H142 0.96, H143 0.96", "H142": "O141 0.96"}, "bader_charges_e": {"O141": -1.25, "H142": 0.62}, "homo_lumo_gap_eV": {"r²SCAN+rVV10": 7.19, "HSE06-D3(BJ)": 7.95}}, {"state": "the adsorbed complex", "is": "a minimum off the path, the lowest that was found with the gas whole, which may lie at another site", "energy_eV": -1.4, "lengths_Å": {"O141–H142": 1.04, "O141–Zr100": 2.37, "H142–O118": 1.5}, "bonded_neighbours_Å": {"Zr100": "O79 2.04, O107 2.05, O113 2.11, O94 2.11, O109 2.18, O89 2.29, O141 2.37", "O118": "Al126 1.76, Zr98 2.03", "H142": "O141 1.04"}, "bader_charges_e": {"Zr100": 2.67, "O118": -1.45, "O141": -1.34, "H142": 0.68, "sum over the atoms from the gas": -0.01}, "gap_eV": {"r²SCAN+rVV10": 3.77, "HSE06-D3(BJ)": 4.74}, "dipole_e_Å": 0.02, "other_bonds_since_the_reactants": "Zr100–O141 formed"}, {"state": "the path's start", "is": "a minimum", "energy_eV": -0.46, "lengths_Å": {"H142–C135": 2.71, "Al126–O141": 2.2, "O141–H142": 0.97, "Al126–C135": 2.02}}, {"state": "the saddle", "is": "a saddle", "lengths_Å": {"H142–C135": 1.46, "Al126–O141": 1.94, "O141–H142": 1.18, "Al126–C135": 2.24}, "angles_deg": {"O141–H142–C135": 160, "Al126–C135–H142": 55, "H142–O141–Al126": 67, "C135–Al126–O141": 77}, "imaginary_wavenumber_per_cm": 975, "bonded_neighbours_Å": {"Al126": "O118 1.76, O108 1.89, O141 1.94, H142 1.83, C128 2.04, C135 2.24", "C135": "H140 1.10, H139 1.10, C134 1.54, Al126 2.24", "O141": "H143 0.96, H142 1.18, Al126 1.94", "H142": "O141 1.18, Al126 1.83"}, "bader_charges_e": {"Al126": 2.43, "C135": -0.58, "O141": -1.35, "H142": 0.46}, "gap_eV": {"r²SCAN+rVV10": 3.75, "HSE06-D3(BJ)": 4.73}, "dipole_e_Å": -0.15}, {"state": "the path's end", "is": "a minimum", "energy_eV": -2.37, "lengths_Å": {"H142–C135": 1.09, "Al126–O141": 1.79, "O141–H142": 3.87, "Al126–C135": 5.19}, "bonded_neighbours_Å": {"Al126": "O118 1.75, O141 1.79, O108 1.82, C128 1.96", "C135": "H140 1.09, H142 1.09, H139 1.10, C134 1.52", "O141": "H143 0.96, Al126 1.79, Zr102 2.28", "H142": "C135 1.09"}, "bader_charges_e": {"Al126": 2.4, "C135": 0.11, "O141": -1.44, "H142": -0.03}, "gap_eV": {"r²SCAN+rVV10": 3.97, "HSE06-D3(BJ)": 5.0}, "dipole_e_Å": -0.15, "other_bonds_since_the_reactants": "Zr102–O141 formed, and Zr105–C128 and Zr105–H133 parted"}, {"state": "the surface after the step", "is": "a minimum", "lengths_Å": {"Al126–O141": 1.79}, "stiff_vibrations_per_cm": [1432, 2977, 3010, 3848], "bonded_neighbours_Å": {"Al126": "O118 1.75, O141 1.79, O108 1.82, C128 1.96", "O141": "H143 0.96, Al126 1.79, Zr102 2.28"}, "bader_charges_e": {"Al126": 2.4, "O141": -1.45}, "gap_eV": {"r²SCAN+rVV10": 3.95, "HSE06-D3(BJ)": 4.99}, "band_edges_from_the_vacuum_eV": {"r²SCAN+rVV10": {"highest_filled": -6.26, "lowest_empty": -2.31}, "HSE06-D3(BJ)": {"highest_filled": -6.9, "lowest_empty": -1.91}}, "dipole_e_Å": -0.14, "other_bonds_since_the_reactants": "Zr102–O141 formed, and Zr105–C128 and Zr105–H133 parted"}, {"state": "the leaving gas", "is": "a molecule of C₂H₆", "lengths_Å": {"H142–C135": 1.09}, "bonded_neighbours_Å": {"C135": "H139 1.09, H142 1.09, H140 1.09, C134 1.52", "H142": "C135 1.09"}, "bader_charges_e": {"C135": 0.03, "H142": 0.01}, "homo_lumo_gap_eV": {"r²SCAN+rVV10": 8.33, "HSE06-D3(BJ)": 8.75}}]}, "structures": {"about": "Positions in Å of the reacting groups and the atoms that hold them, with the vacuum along +z. The slab is periodic in its plane, so two bonded atoms may be printed a cell apart. The minima and saddles are r²SCAN+rVV10's.", "the path's start": "Zr102 3.93 -4.14 14.42; O108 3.55 -2.07 15.01; O118 1.39 -2.16 16.35; Al126 3.11 -2.12 16.85; C128 3.77 -0.28 17.48; C134 3.53 -4.92 18.11; C135 4.19 -3.75 17.37; H136 3.37 -4.70 19.17; H137 2.56 -5.20 17.68; H138 4.15 -5.83 18.10; H139 4.88 -4.18 16.61; H140 4.93 -3.28 18.03; O141 2.07 -2.31 18.78; H142 2.15 -3.22 19.07; H143 1.28 -2.28 18.20", "the saddle": "Zr102 3.94 -4.14 14.41; O108 3.56 -2.10 15.12; O118 1.37 -1.99 16.39; Al126 3.05 -1.90 16.93; C128 3.90 -0.11 17.43; C134 5.10 -4.30 18.54; C135 4.33 -3.68 17.36; H136 5.61 -3.52 19.12; H137 4.43 -4.83 19.23; H138 5.86 -5.02 18.21; H139 3.84 -4.52 16.83; H140 5.07 -3.20 16.71; O141 2.66 -2.29 18.79; H142 3.37 -3.09 18.29; H143 1.76 -2.63 18.87", "the path's end": "Zr102 3.93 -4.16 14.51; O108 3.55 -1.91 15.11; O118 1.33 -2.25 16.35; Al126 3.01 -2.22 16.82; C128 3.53 -0.88 18.15; C134 7.33 -6.93 18.00; C135 6.05 -6.16 18.29; H136 8.20 -6.26 17.96; H137 7.53 -7.70 18.76; H138 7.26 -7.45 17.03; H139 5.19 -6.83 18.28; H140 5.88 -5.38 17.54; O141 3.80 -3.82 16.76; H142 6.09 -5.68 19.27; H143 3.59 -4.60 17.29"}, "notes_on_the_results": {"doubts": ["The path's start lies 0.93 eV above the adsorbed complex. No path up to it was converged, so a higher saddle may lie there. Or a much easier way may start from that complex.", "By the path's end, Zr105–C128 parted too. The equation doesn't show that, and the energies include it.", "It binds there by 1.40 eV in r²SCAN+rVV10, so much of that value may be its release, and not the reaction's own barrier."]}, "run_times": ["search for the lowest product with the learned potential PET-MAD and D3(BJ), 2 runs (143 to 148 atoms): 533 to 1,072 s each on 16 vCPUs (AMD EPYC, Intel Xeon).", "first guesses at the step's saddles with the learned potential PET-MAD and D3(BJ), 2 runs (143 to 148 atoms): 589 to 627 s each on 16 vCPUs (AMD EPYC, Intel Xeon).", "relaxations with a learned potential, and not DFT, 3 runs (135 to 143 atoms): 32 to 55 s each on one shared H100.", "checks of the proposed structures with the learned potential PET-MAD and D3(BJ), 3 runs (143 to 148 atoms): 54 to 555 s each on 8 vCPUs (AMD EPYC, Intel Xeon).", "r²SCAN+rVV10 relaxation in VASP, with the learned potential PET-MAD choosing the steps (126 atoms): 904 s on 16 vCPUs (Intel Xeon).", "r²SCAN+rVV10 single point in VASP, after a rough start in RPBE, 19 runs (126 to 143 atoms): 371 to 828 s each on 32 vCPUs (AMD EPYC, Intel Xeon).", "r²SCAN+rVV10 relaxation of a molecule in VASP, with the learned potential PET-MAD choosing the steps, 5 runs (3 to 22 atoms): 92 to 2,821 s each on 8 vCPUs (AMD EPYC, Intel Xeon).", "r²SCAN+rVV10 single point of a molecule in VASP, after a rough start in RPBE, 4 runs (3 to 22 atoms): 86 to 206 s each on 8 vCPUs (AMD EPYC, Intel Xeon).", "r²SCAN+rVV10 relaxation in VASP, with the learned potential PET-MAD choosing the steps, 15 runs (135 to 143 atoms): 417 to 1,761 s each on 32 vCPUs (AMD EPYC, Intel Xeon).", "relaxations with the learned potential PET-MAD and D3(BJ), 2 runs (135 to 140 atoms): 93 to 407 s each on 16 vCPUs (AMD EPYC).", "search for the step's paths with the learned potential PET-MAD and D3(BJ) (143 atoms): 6,446 s on 16 vCPUs (Intel Xeon).", "searches for saddles and their ends with a learned potential, and not DFT, 3 runs (143 atoms): 25 to 651 s each on one shared H100.", "turning groups about their bonds, with no energies: 3 s on 4 vCPUs (AMD EPYC).", "r²SCAN+rVV10 search for saddles and their ends in VASP, with the learned potential PET-MAD choosing the steps (143 atoms): 30,001 s on 32 vCPUs (Intel Xeon).", "rev-vdW-DF2 single point in VASP, after a rough start in RPBE, 6 runs (135 to 143 atoms): 307 to 539 s each on 16 vCPUs (AMD EPYC).", "RPBE single point in VASP, after a rough start in RPBE, 6 runs (135 to 143 atoms): 301 to 531 s each on 16 vCPUs (AMD EPYC, Intel Xeon).", "HSE06-D3(BJ) single point in VASP, after a rough start in RPBE, 6 runs (135 to 143 atoms): 986 to 1,442 s each on 32 vCPUs (AMD EPYC, Intel Xeon).", "rev-vdW-DF2 single point of a molecule in VASP, after a rough start in RPBE, 2 runs (3 to 8 atoms): 31 to 43 s each on 8 vCPUs (AMD EPYC).", "RPBE single point of a molecule in VASP, after a rough start in RPBE, 2 runs (3 to 8 atoms): 17 to 25 s each on 8 vCPUs (AMD EPYC).", "HSE06-D3(BJ) single point of a molecule in VASP, after a rough start in RPBE, 2 runs (3 to 8 atoms): 25 to 33 s each on 8 vCPUs (AMD EPYC).", "r²SCAN+rVV10 force constants by finite differences in VASP, 5 runs (135 to 143 atoms): 6,416 to 16,399 s each on 32 vCPUs (AMD EPYC).", "r²SCAN+rVV10 force constants by finite differences in VASP, 2 runs (3 to 8 atoms): 363 to 1,280 s each on 8 vCPUs (AMD EPYC)."]}